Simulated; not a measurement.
{"formula": "W", "space_group": "Im-3m", "property": "sound speeds, the Debye temperature, and rough estimates of the thermal conductivity", "method": {"name": "Christoffel's equation for sound, starting from the crystal as relaxed in PBE", "program": "dft", "run_in": "PBE", "by_quantity": ["Debye temperature, longitudinal speed of sound, transverse speed of sound: PBE, from the elastic constants"], "in_general": "The elastic constants, from strained cells in the ground state's own method, give the speeds and the Debye temperature. Cahill's model gives the conductivity of a glass, and Slack's formula a rough one for the crystal, with no scattering calculated and the anharmonicity guessed from Poisson's ratio. In our test on 51 measured crystals, with r²SCAN's elastic constants, Slack's was typically off by a factor of 2.6, either way. The ground state's own program gives the stresses. Our own scripts fit the elastic constants to them, and apply the published formulas."}, "structure": {"cell": {"a": 3.184}, "sites": [["W", "2a", 0, 0, 0]], "relaxed_in": "PBE", "starting_structure": "a measured one from the Crystallography Open Database"}, "values": {"longitudinal_sound_speed_of_a_polycrystal_in_km/s": 5.17, "shear_sound_speed_of_a_polycrystal_in_km/s": 2.82, "Debye_mean_of_the_sound_speeds_in_km/s": 3.14, "highest_sound_speed_in_any_direction_in_km/s": 5.24, "lowest_sound_speed_in_any_direction_in_km/s": 2.75, "acoustic_impedance_of_a_polycrystal_in_MRayl": 97.8, "Debye_temperature_from_the_elastic_constants_in_K": 370, "least_lattice_thermal_conductivity_at_300_K_by_Cahill's_model_in_W/(m_K)": 0.85, "lattice_thermal_conductivity_at_300_K_by_Slack's_formula_in_W/(m_K)": null}, "notes_on_the_results": {"notes": ["Sound, from the elastic constants by the DFT code's PBE: in a polycrystal 5.17 km/s lengthwise and 2.82 in shear, from a bulk modulus of 306 GPa, a shear modulus of 150 GPa and a density of 18.92 g/cm³. Its acoustic impedance is 97.8 MRayl.", "The three waves' speeds in km/s are 5.24, 2.75 and 2.75 along a. Over all directions they range from 2.75 to 5.24.", "Debye temperature: 370 K, from a mean speed of 3.14 km/s, which is over the single crystal's directions and weights the slowest waves most.", "Cahill's model gives 0.85 W/(m K) at 300 K for the conductivity that its lattice would have as a glass, which is roughly the least that it could have.", "In PBE it is a metal, whose electrons carry and scatter heat, so Slack's estimate is left out."]}, "run_times": {"this_calculation": ["PBE relaxation in a fixed cell for the elastic constants, 2 runs (1 atom, 30×30×30 k-mesh, 1 step): 13 s each on 4 vCPUs (Intel Xeon)."]}}